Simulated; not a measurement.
{"formula": "CsScH2As2O8", "space_group": "P-1", "property": "Bader charges", "method": {"name": "r²SCAN, with Bader's analysis of the density", "program": "our DFT code", "known_error": "In our tests on over 100 crystals, our DFT code's and VASP's mean charges of an element differed by 0.01 e in the median, and by about 0.3 e at most, in perchlorates, where our DFT code's match a calculation with all the electrons."}, "notes": ["A Bader charge is not an oxidation state: in a salt it's usually smaller, and in an alloy it also counts how the atoms share the space.", "Our own script averages the atoms' charges, and gives any maximum of the density on a bond between two like atoms of a non-metal or metalloid to those atoms.", "The remaining notes are on the crystal's structure and ground state.", "The gap in r²SCAN is typically 20 to 30% too narrow, by our tests."], "values": {"mean_charges_e": {"Cs": 0.91, "Sc": 2.2, "H": 0.64, "As": 2.86, "O": -1.26}, "mean_basin_volumes_Å3": {"Cs": 36.8, "Sc": 8.4, "H": 1.5, "As": 7.7, "O": 16.7}}, "structure": {"cell": {"a": 7.513, "b": 9.413, "c": 10.084, "alpha": 65.41, "beta": 70.81, "gamma": 70.26}, "sites": [["Cs", "1a", 0, 0, 0], ["Cs", "2i", 0.1252, 0.1652, 0.5273], ["Sc", "1h", 0.5, 0.5, 0.5], ["Sc", "2i", 0.2952, 0.278, 0.0557], ["H", "2i", 0.1036, 0.7353, 0.7444], ["H", "2i", 0.2252, 0.5529, 0.2884], ["H", "2i", 0.4235, 0.9554, 0.7724], ["As", "2i", 0.0455, 0.4445, 0.7807], ["As", "2i", 0.4077, 0.649, 0.7845], ["As", "2i", 0.4184, 0.8775, 0.2327], ["O", "2i", 0.0658, 0.3692, 0.2145], ["O", "2i", 0.0957, 0.307, 0.9411], ["O", "2i", 0.1035, 0.63, 0.2616], ["O", "2i", 0.2091, 0.7903, 0.7174], ["O", "2i", 0.2403, 0.4565, 0.6404], ["O", "2i", 0.2429, 0.0485, 0.2071], ["O", "2i", 0.3248, 0.5104, 0.9396], ["O", "2i", 0.3502, 0.7357, 0.3933], ["O", "2i", 0.3856, 0.0743, 0.7506], ["O", "2i", 0.4374, 0.4248, 0.3482], ["O", "2i", 0.4803, 0.8187, 0.0854], ["O", "2i", 0.4886, 0.2359, 0.1885]], "relaxed_in": "r²SCAN", "starting_structure": "a measured one from the Crystallography Open Database"}, "ground_state": {"method": "r²SCAN", "program": "our DFT code", "energy_above_hull_meV_per_atom": 0, "magnetic_order": "none"}, "run_times": {"this_property": ["Our DFT code, r²SCAN single point with Bader charges (42 atoms, 80 k-points): 44 s on 16 vCPUs (AMD EPYC)."]}}